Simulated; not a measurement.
{"formula": "La4Mo2O11", "space_group": "P4_2/n", "property": "orbital make-up of the electronic states", "method": {"name": "r²SCAN+U (U = 2.7 eV on Mo), with Löwdin's projections of the states", "program": "our DFT code", "known_error": "In our tests on eleven compounds of Cr to Ni, VASP's U, which acts on other orbitals than our DFT code's, gave the d states 1 to 9 points more of the valence edge, in one made the lowest empty state another band's, and moved the d states' centre up by up to 0.4 eV and the anion's p down by up to 0.6 in the five where those were compared, while another choice of orbitals often changes a share by 10 to 60% of itself."}, "notes": ["Our DFT code projects the states on free atoms' orbitals, made orthogonal by Löwdin's method, and our own script averages over energy, so counts and shares are approximate.", "A shell's centre is the mean energy of the middle 80% of its filled states, over all its element's atoms, and its marks are the means around their 10% and 90% points. Its count includes its share of the bonds, so a formally empty shell has one too.", "What a shell has below the lowest energy that is counted, as in the 2s bands of N, O and F, is left out, so its count can be short.", "Energies are from the valence-band top, and states are counted down to −12 eV. A shell may have gaps between its marks, so its centre is a mean and needn't be a level. Weight in a distant band can pull a mark far out, and the centre too.", "The U lowers the filled states of the shell that it acts on and raises the empty ones, so these figures depend on its size.", "The shares of the highest filled and the lowest empty state are means over any states that are degenerate with them. Those within 0.3 eV can differ, since a flatter band nearby can outweigh that state.", "The rest of the states lies in shells that aren't named, such as most elements' outer s, or in no orbital, as between the atoms. Most metals' empty p shells aren't projected on, so their neighbours' counts and shares take in part of that weight.", "The d shell of La is wide enough to take in part of the neighbours' states, so its weight in the filled states can be too high.", "The f shell of La is empty in the free atom, so its count is mixed in from other states, and its weight in the filled states depends much on the projection.", "The remaining notes are on the crystal's structure and ground state.", "In our tests on oxides, the gap in r²SCAN with a U missed measured ones by 0.5 eV on average, and was about as often too wide as too narrow.", "A U works against bonds between atoms of Mo or W, and favours moments in their place: in our tests with r²SCAN, it removed the pairs of MoO₂'s measured structure, and took the real La₂Mo₂O₇ from 9 to 67 meV per atom above the hull. This crystal has such bonds, so its energy above the hull is probably too high."], "values": {"filled_shells": {"La 5d": {"electrons_per_atom": 1.1, "centre_eV": -3.39, "lower_mark_eV": -5.3, "upper_mark_eV": -1.8}, "La 4f": {"electrons_per_atom": 0.2, "centre_eV": -2.37, "lower_mark_eV": -4.2, "upper_mark_eV": -1.4}, "Mo 4d": {"electrons_per_atom": 3.6, "centre_eV": -4.45, "lower_mark_eV": -5.7, "upper_mark_eV": -0.6}, "O 2p": {"electrons_per_atom": 4.8, "centre_eV": -3.04, "lower_mark_eV": -5.2, "upper_mark_eV": -1.6}}, "shares_within_0.3_eV_of_the_valence_band_top_percent": {"Mo 4d": 50, "O 2p": 43, "La 5d": 2, "La 4f": 1, "the rest": 4}, "shares_within_0.3_eV_of_the_conduction_band_bottom_percent": {"Mo 4d": 56, "O 2p": 33, "La 5d": 5, "La 4f": 2, "the rest": 4}, "shares_of_the_highest_filled_state_percent": {"Mo 4d": 48, "O 2p": 46, "La 5d": 2, "La 4f": 1, "the rest": 3}, "shares_of_the_lowest_empty_state_percent": {"Mo 4d": 58, "O 2p": 31, "La 5d": 5, "La 4f": 2, "the rest": 4}}, "structure": {"origin_choice": 2, "cell": {"a": 13.015, "c": 5.669}, "sites": [["La", "8g", 0.1124, 0.6979, 0.0777], ["La", "8g", 0.1175, 0.1817, 0.4968], ["Mo", "8g", 0.0239, 0.5901, 0.5767], ["O", "2a", 0.25, 0.25, 0.25], ["O", "2b", 0.25, 0.25, 0.75], ["O", "8g", 0.0006, 0.9146, 0.8113], ["O", "8g", 0.0299, 0.3073, 0.2039], ["O", "8g", 0.0433, 0.3397, 0.6768], ["O", "8g", 0.0474, 0.8748, 0.2829], ["O", "8g", 0.1481, 0.7018, 0.4988]], "relaxed_in": "r²SCAN+U (U = 2.7 eV on Mo)", "starting_structure": "a calculated one from the Open Quantum Materials Database"}, "ground_state": {"method": "r²SCAN+U", "program": "our DFT code", "energy_above_hull_meV_per_atom": 10, "magnetic_order": "none"}, "run_times": {"this_property": ["Our DFT code, r²SCAN+U single point with density of states (68 atoms, 45 k-points, 250-point k-mesh for the density of states): 5.1 min on 16 vCPUs (AMD EPYC)."]}}